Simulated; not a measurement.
{"formula": "LaAuGe3", "space_group": "Cmcm", "property": "plasma frequency and Fermi velocity", "method": {"name": "r²SCAN", "program": "The DFT code and BoltzTraP2 26.3.1", "known_error": "In our tests on 28 metals, its plasma frequencies missed the measured ones by 13% in the median and were mostly too high, most of all in the magnets Fe and FeSn, at 1.7 and 2.6 times the measured."}, "notes": ["BoltzTraP2 interpolated the bands from 5896 irreducible k-points. The sums over the Fermi surface are at 300 K, without spin–orbit coupling. The plasma frequency is Drude's, unscreened. All electrons are taken to have one mean free path λ, which isn't calculated. Correlations that make electrons heavier are left out."], "structure": {"cell": {"a": 6.693, "b": 9.594, "c": 6.661}, "sites": [["La", "4c", 0, 0.2471, 0.25], ["Au", "4c", 0, 0.6293, 0.25], ["Ge", "4c", 0, 0.8909, 0.25], ["Ge", "8e", 0.2587, 0, 0]], "relaxed_in": "r²SCAN", "starting_structure": "a calculated one from the Alexandria database"}, "values": {"plasma_frequency_eV": 5.5, "rms_fermi_velocity_1e5_m_per_s": 8.1, "resistivity_times_mean_free_path_1e-16_ohm_m2": 14.3, "lowest_plasma_frequency_eV": 2.92, "highest_plasma_frequency_eV": 6.55, "resistivity_times_mean_free_path_along_best_axis_1e-16_ohm_m2": 10.8, "resistivity_times_mean_free_path_along_worst_axis_1e-16_ohm_m2": 37.8}, "ground_state": {"method": "r²SCAN", "program": "dft", "energy_above_hull_meV_per_atom": 119, "magnetic_order": "none"}, "notes_on_the_results": {"notes": ["The plasma frequency is 6.55 eV along c, 6.27 along a and 2.92 along b, with a root mean square of 5.50. On their own k-mesh, these sums have 0.38 states per eV and atom at the Fermi level.", "The resistivity times λ is 10.8 × 10⁻¹⁶ Ω m² along c, 11.0 along a and 37.8 along b, with a harmonic mean of 14.3.", "The remaining notes are on the crystal's structure and ground state.", "The crystal's relaxation began in space group P2_1/m with 10 atoms in the primitive cell, and ended within 0.03 Å of the higher symmetry of space group Cmcm."]}, "run_times": {"this_property": ["r²SCAN single point with band energies, 13 runs (10 atoms, 192 k-points): from 10 s (bands at 294 k-points) to 92 s (bands at 1,474 k-points) on 16 vCPUs, summing to 8.7 min.", "BoltzTraP2, band interpolation and Boltzmann transport, 4 runs (10 atoms, 5 bands): from 7 s (111 irreducible k-points) to 24 s (2,074 irreducible k-points) on 4 vCPUs (AMD EPYC), summing to 49 s.", "BoltzTraP2, band interpolation and Boltzmann transport (10 atoms, 5 bands, 5,896 irreducible k-points): 97 s on 32 vCPUs (AMD EPYC).", "Together these used 3.2 vCPU-hours."]}}